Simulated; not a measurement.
{"molecule": "Mo(EtCp)2H", "what": "How bis(ethylcyclopentadienyl)hydridomolybdenum ionises, takes up an electron and breaks into ions, in the gas", "formula": "C14H19Mo", "ligands": {"EtCp": "ethylcyclopentadienyl"}, "about": "Each species is calculated as one molecule in vacuum, in its lowest form found. Molecules are chosen to fill series, and some have never been made.", "series": ["The ions of MoHX2, in the gas", "The ions of Mo(EtCp)ₙH, in the gas", "The ions of Mo(EtCp)₃₋ₙHₙ, in the gas", "The ions of Mo(EtCp)2Hₙ, in the gas", "Ions by the loss of X from MoHX2, in the gas", "Ions by the loss of EtCp from Mo(EtCp)2Hₙ, in the gas", "Ions by the loss of H from MoHX2, in the gas", "Ions by the loss of H from Mo(EtCp)ₙH, in the gas", "Ions by the loss of H from Mo(EtCp)₃₋ₙHₙ, in the gas"], "method": {"program": "PySCF 2.15.1, with density fitting. Our own code converges most of its orbitals, by direct minimisation, moves the atoms, and does some of its sums in a faster order.", "structures": "Relaxed in ωB97X-D3(BJ) and def2-TZVP (def2-SVP on C and H past 12 atoms), with core potentials beyond Kr, and with diffuse s and p functions for an anion. Differences of its forces gave the harmonic vibrations. Hirshfeld's charges and spins rest on spherical, spin-restricted Hartree–Fock atoms in their ground configurations, with fractional fillings.", "search": "A neutral's shapes, conformers and spins were searched with the learned potential OrbMol-v2, and then with DFT. Each ion was relaxed in its likely spins, first in def2-SVP, from the neutral's structure, from forms that the potential proposed and, with up to 8 atoms, from stretched and bent ones. It's the lowest form that any start reached, even if its bonds changed. Other isomers weren't searched for, and may lie lower.", "energies": "Differences of single points on those structures, with all electrons and scalar relativity (X2C), in x2c-TZVPPall with diffuse s, p and d functions (on H, x2c-TZVPall with a diffuse s). Each electronic state is the lowest found in ωB97X-D3(BJ), and the other methods start from it. Open shells are unrestricted, and so is a singlet where that was found to lower it. The main method is ωB97M-V, whose VV10 term is added after convergence, and B2GP-PLYP is a double hybrid. Each species has the spin that is lowest in ωB97M-V, unless all three other functionals put another lower. PBE0, and r²SCAN more so, tend to spread a hole or an extra electron too widely, which makes such ions too stable. An anion counts only if it holds its electron, in ωB97M-V and at its own structure, since the energy of one that doesn't depends on the basis.", "shared_terms": "Every method's value includes the same spin–orbit shift, from two-component X2C with Boettger's screening, in a split-valence basis, with 30% exact and 70% non-collinear Slater exchange, whose spin part is scaled where a transition metal's spin would otherwise change. In tests that scaling itself lowered a state by up to 0.14 eV (2% of an ionisation energy), and which states had it isn't recorded. The shift can also miss much of a degenerate level's lowering, which matters most in small radicals of heavy metals. Adiabatic values and thresholds are for 0 K, with the same unscaled zero-point energies. Vertical ones have none. An affinity is positive where the anion lies below the neutral.", "neutrals_whose_search_was_refined_in_PBE0-D3(BJ)_in_dft": ["Mo(EtCp)2H", "EtCp", "Mo(EtCp)2"]}, "checks_against_measurements": ["On 24 measured vertical ionisation energies of transition metals' compounds (d⁰ and d¹⁰ halides and oxides, metallocenes and two carbonyls), ωB97M-V is off by a mean of 0.22 eV (2.3%), which passes the limit of 5% that was set beforehand, as do its trends. It had no case like this one, so this counts as unchecked.", "On 23 measured adiabatic ionisation energies of transition metals' compounds (small oxides, carbonyls, Cp compounds and three monofluorides), ωB97M-V is off by a mean of 0.22 eV (2.9%), which passes the limit of 5% that was set beforehand, as do its trends. It had no case like this one, so this counts as unchecked.", "On 36 measured adiabatic electron affinities of transition metals' compounds (mostly oxides and carbonyls, with only two halides), ωB97M-V is off by a mean of 0.20 eV (9.8%), which passes the limit of 12% that was set beforehand, as do its trends. It had no case like this one, so this counts as unchecked.", "On 14 measured vertical detachment energies (two thirds of them of metal halides' closed-shell anions), ωB97M-V is off by a mean of 0.13 eV (2.7%), but that is too few to judge. It gave no value for 1 more. Its mean signed error is -2.0%, and its largest is 0.22 eV. Its differences between related molecules are 17% off, and 5 of the 5 that are clearly not zero have the right sign. The other methods' mean errors are PBE0-D3(BJ) 11.1% on 14, r²SCAN-D4 15.0% on 14, B2GP-PLYP-D3(BJ) 5.4% on 14, CCSD(T) 1.2% on 14.", "On 16 measured thresholds of dissociative ionisation (of halomethanes, three hydrides and three carbonyls), ωB97M-V is off by a mean of 0.25 eV (2.1%), which passes the limit of 3% that was set beforehand, as do its trends. It had no case like this one, so this counts as unchecked.", "Vertical affinities and the other thresholds have no check of their own."], "check_of_the_search": "120 of these molecules, of up to 25 atoms, were drawn at random and calculated again from other starts, with twice the search. Of 63 main-group ones, 59 kept their ionisation energies and adiabatic affinity within 0.05 eV (about 0.5% of an ionisation energy), and in 1 a value changed by over 0.2 eV or only one search found the ion. Of 57 with a transition metal, 54 kept their ionisation energies and adiabatic affinity within 0.05 eV (about 0.5% of an ionisation energy), and in none a value changed by over 0.2 eV or only one search found the ion.", "check_in_a_second_code": "Psi4 1.11 repeated ωB97M-V's single points for 56 small molecules drawn at random, from its own first guess and with no search for the electronic state. Of 99 adiabatic ionisation energies and affinities, 88 agree within 0.02 eV (about 0.2% of an ionisation energy, or 1% of an affinity), and 9 differ by over 0.1 eV. In 8 of those Psi4's total energies are the higher, as they would be if it stopped in a higher state. The median difference is 0.3 meV. ", "doubts": ["Some of these results are doubtful; see the notes after them."], "ionisation": {"vertical_ionisation_energy": {"eV": {"ωB97M-V": 5.98, "PBE0-D3(BJ)": 5.91, "r²SCAN-D4": 5.94, "B2GP-PLYP-D3(BJ)": 6.03}, "agreement": "They agree on its sign, and span 0.12 eV (2% of ωB97M-V's).", "of_which_eV": {"spin–orbit": 0.0}}, "adiabatic_ionisation_energy": {"eV": {"ωB97M-V": 5.81, "PBE0-D3(BJ)": 5.76, "r²SCAN-D4": 5.78, "B2GP-PLYP-D3(BJ)": 5.86}, "agreement": "They agree on its sign, and span 0.10 eV (2% of ωB97M-V's).", "of_which_eV": {"zero-point": 0.02, "spin–orbit": 0.0}}, "the_ion's_relaxation_from_the_neutral's_structure_in_ωB97M-V_eV": -0.19, "the_orbital_that_is_emptied_in_ωB97M-V": {"percent_on": {"Mo 4d": 76, "C 2p": 22}, "rms_radius_Å": 1.6, "without_that_electron_it_is_a": "triplet"}}, "attachment": {"vertical_electron_affinity": {"eV": {"ωB97M-V": 0.45, "PBE0-D3(BJ)": 0.42, "r²SCAN-D4": 0.46, "B2GP-PLYP-D3(BJ)": 0.65}, "agreement": "They agree on its sign, and span 0.23 eV (51% of ωB97M-V's).", "of_which_eV": {"spin–orbit": 0.0}}, "adiabatic_electron_affinity": {"eV": {"ωB97M-V": 0.61, "PBE0-D3(BJ)": 0.6, "r²SCAN-D4": 0.66, "B2GP-PLYP-D3(BJ)": 0.85}, "agreement": "They agree on its sign, and span 0.25 eV (41% of ωB97M-V's).", "of_which_eV": {"zero-point": 0.11, "spin–orbit": 0.0}}, "anion's_vertical_detachment_energy": {"eV": {"ωB97M-V": 0.68, "PBE0-D3(BJ)": 0.66, "r²SCAN-D4": 0.72, "B2GP-PLYP-D3(BJ)": 0.9}, "agreement": "They agree on its sign, and span 0.24 eV (35% of ωB97M-V's).", "of_which_eV": {"spin–orbit": 0.0}}, "the_ion's_relaxation_from_the_neutral's_structure_in_ωB97M-V_eV": -0.04, "the_extra_electron's_orbital_in_the_relaxed_anion_in_ωB97M-V": {"percent_on": {"Mo 4d": 77, "C 2p": 14, "Mo 5s": 5}, "rms_radius_Å": 1.7, "without_that_electron_it_is_a": "doublet"}}, "breaking": {"a_threshold_is": "The least energy that an electron has to bring, for two parts at rest in their lowest forms. An ion can appear later than that, since no barrier or rate of breaking is calculated, and attachment happens only at the molecule's resonances, which aren't calculated either. A negative threshold means that the step gives out energy. To break a bond into neutrals or an ion pair, an electron usually has to excite the molecule first, which can take several eV more than the energy given. Only the breaks that are listed were calculated, and another, such as one within a ligand or the loss of H2 or HX, may need less.", "breaks": [{"parts": [{"species": "Mo(EtCp)H", "name": "(ethylcyclopentadienyl)hydridomolybdenum", "spins": {"Mo(EtCp)H": "triplet"}, "notes": ["Its ions weren't calculated here."]}, {"species": "EtCp", "name": "ethylcyclopentadienyl radical", "spins": {"EtCp": "doublet", "EtCp⁺": "triplet", "EtCp⁻": "singlet"}, "in_ωB97M-V_eV": {"adiabatic ionisation energy": 7.92, "adiabatic electron affinity": 1.67}}], "thresholds": [{"bond dissociation energy at 0 K": "Mo(EtCp)2H → Mo(EtCp)H + EtCp", "eV": {"ωB97M-V": 4.99, "PBE0-D3(BJ)": 4.91, "r²SCAN-D4": 4.8, "B2GP-PLYP-D3(BJ)": 5.29}, "agreement": "They agree on its sign, and span 0.49 eV (10% of ωB97M-V's).", "of_which_eV": {"zero-point": -0.25, "spin–orbit": 0.0}}, {"dissociative ionisation": "e⁻ + Mo(EtCp)2H → Mo(EtCp)H + EtCp⁺ + 2 e⁻", "eV": {"ωB97M-V": 12.92, "PBE0-D3(BJ)": 12.73, "r²SCAN-D4": 12.56, "B2GP-PLYP-D3(BJ)": 13.09}, "agreement": "They agree on its sign, and span 0.53 eV (4% of ωB97M-V's).", "of_which_eV": {"zero-point": -0.23, "spin–orbit": 0.0}, "dissociation_energy_of_Mo(EtCp)2H⁺_into_these_in_ωB97M-V_eV": 7.1}, {"dissociative attachment": "e⁻ + Mo(EtCp)2H → Mo(EtCp)H + EtCp⁻", "eV": {"ωB97M-V": 3.33, "PBE0-D3(BJ)": 3.3, "r²SCAN-D4": 3.23, "B2GP-PLYP-D3(BJ)": 3.56}, "agreement": "They agree on its sign, and span 0.33 eV (10% of ωB97M-V's).", "of_which_eV": {"zero-point": -0.28, "spin–orbit": 0.0}, "dissociation_energy_of_Mo(EtCp)2H⁻_into_these_in_ωB97M-V_eV": 3.94}]}, {"parts": [{"species": "Mo(EtCp)2", "name": "bis(ethylcyclopentadienyl)molybdenum", "spins": {"Mo(EtCp)2": "triplet", "Mo(EtCp)2⁺": "quartet", "Mo(EtCp)2⁻": "doublet"}, "in_ωB97M-V_eV": {"adiabatic ionisation energy": 5.65, "adiabatic electron affinity": 0.47}}, {"species": "H", "name": "hydrogen atom", "spins": {"H": "doublet", "H⁺": "singlet", "H⁻": "singlet"}, "in_ωB97M-V_eV": {"adiabatic ionisation energy": 13.45, "adiabatic electron affinity": 0.76}}], "thresholds": [{"bond dissociation energy at 0 K": "Mo(EtCp)2H → Mo(EtCp)2 + H", "eV": {"ωB97M-V": 2.64, "PBE0-D3(BJ)": 2.58, "r²SCAN-D4": 2.67, "B2GP-PLYP-D3(BJ)": 2.72}, "agreement": "They agree on its sign, and span 0.14 eV (5% of ωB97M-V's).", "of_which_eV": {"zero-point": -0.25, "spin–orbit": 0.0}}, {"dissociative ionisation": "e⁻ + Mo(EtCp)2H → Mo(EtCp)2⁺ + H + 2 e⁻", "eV": {"ωB97M-V": 8.29, "PBE0-D3(BJ)": 8.17, "r²SCAN-D4": 8.3, "B2GP-PLYP-D3(BJ)": 8.42}, "agreement": "They agree on its sign, and span 0.25 eV (3% of ωB97M-V's).", "of_which_eV": {"zero-point": -0.2, "spin–orbit": 0.0}, "dissociation_energy_of_Mo(EtCp)2H⁺_into_these_in_ωB97M-V_eV": 2.48}, {"dissociative ionisation": "e⁻ + Mo(EtCp)2H → Mo(EtCp)2 + H⁺ + 2 e⁻", "eV": {"ωB97M-V": 16.09, "PBE0-D3(BJ)": 16.21, "r²SCAN-D4": 16.27, "B2GP-PLYP-D3(BJ)": 16.3}, "agreement": "They agree on its sign, and span 0.21 eV (1% of ωB97M-V's).", "of_which_eV": {"zero-point": -0.25, "spin–orbit": 0.0}, "dissociation_energy_of_Mo(EtCp)2H⁺_into_these_in_ωB97M-V_eV": 10.28}, {"dissociative attachment": "e⁻ + Mo(EtCp)2H → Mo(EtCp)2⁻ + H", "eV": {"ωB97M-V": 2.17, "PBE0-D3(BJ)": 2.08, "r²SCAN-D4": 2.14, "B2GP-PLYP-D3(BJ)": 1.93}, "agreement": "They agree on its sign, and span 0.24 eV (11% of ωB97M-V's).", "of_which_eV": {"zero-point": -0.38, "spin–orbit": 0.0}, "dissociation_energy_of_Mo(EtCp)2H⁻_into_these_in_ωB97M-V_eV": 2.78}, {"dissociative attachment": "e⁻ + Mo(EtCp)2H → Mo(EtCp)2 + H⁻", "eV": {"ωB97M-V": 1.88, "PBE0-D3(BJ)": 1.99, "r²SCAN-D4": 1.99, "B2GP-PLYP-D3(BJ)": 2.21}, "agreement": "They agree on its sign, and span 0.33 eV (18% of ωB97M-V's).", "of_which_eV": {"zero-point": -0.25, "spin–orbit": 0.0}, "dissociation_energy_of_Mo(EtCp)2H⁻_into_these_in_ωB97M-V_eV": 2.48}, {"ion pair": "e⁻ + Mo(EtCp)2H → Mo(EtCp)2⁺ + H⁻ + e⁻", "eV": {"ωB97M-V": 7.53, "PBE0-D3(BJ)": 7.58, "r²SCAN-D4": 7.62, "B2GP-PLYP-D3(BJ)": 7.91}, "agreement": "They agree on its sign, and span 0.38 eV (5% of ωB97M-V's).", "of_which_eV": {"zero-point": -0.2, "spin–orbit": 0.0}}]}], "notes": ["Some or all of the channels that give an ion of Mo(EtCp)H are missing here, and they may need much less than those given."]}, "structures": [{"species": "Mo(EtCp)2H", "spin": "doublet", "⟨S²⟩_in_ωB97M-V": 0.75, "in_ωB97X-D3(BJ)": {"parts": [{"part": "Mo", "count": 1, "Hirshfeld_charge_e": 0.36, "Hirshfeld_spin": 0.85}, {"part": "EtCp", "count": 2, "distances_Å": {"Mo–C": [2.22, 2.224, 2.291, 2.312, 2.359]}, "Hirshfeld_charge_e": -0.12, "Hirshfeld_spin": 0.08}, {"part": "H", "count": 1, "distances_Å": {"Mo–H": 1.676}, "Hirshfeld_charge_e": -0.12, "Hirshfeld_spin": 0.0}], "angles_degrees": {"EtCp–Mo–EtCp": [160], "EtCp–Mo–H": [100]}, "zero_point_energy_eV": 7.946, "atoms_Å": "Mo 0.000 0.000 0.000; C -1.689 1.025 1.159; C -0.534 1.155 1.987; C 0.018 2.456 2.507; C 1.493 2.415 2.896; C -0.075 -0.152 2.305; C -0.949 -1.103 1.683; C -1.961 -0.370 0.973; H -2.272 1.857 0.765; H -0.153 3.235 1.747; H -0.588 2.741 3.386; H 2.110 2.113 2.037; H 1.675 1.701 3.715; H 1.834 3.404 3.239; H 0.791 -0.388 2.921; H -0.886 -2.186 1.781; H -2.811 -0.793 0.441; C 0.158 0.181 -2.278; C 1.503 0.225 -1.804; C 2.487 1.329 -2.088; C 3.631 1.441 -1.086; C 1.765 -0.991 -1.117; C 0.584 -1.802 -1.166; C -0.417 -1.075 -1.897; H -0.328 0.967 -2.855; H 1.936 2.281 -2.143; H 2.898 1.150 -3.098; H 4.292 2.284 -1.339; H 4.249 0.529 -1.074; H 3.239 1.598 -0.069; H 2.705 -1.260 -0.638; H 0.486 -2.812 -0.769; H -1.410 -1.434 -2.163; H 0.856 1.436 0.107"}}, {"species": "Mo(EtCp)2H⁺", "spin": "triplet", "⟨S²⟩_in_ωB97M-V": 2.02, "spins_relaxed": ["singlet", "triplet"], "electronic_energies_of_other_low_spins_over_this_one_eV": {"singlet": {"ωB97M-V": 0.02, "PBE0-D3(BJ)": 0.06, "r²SCAN-D4": 0.06, "B2GP-PLYP-D3(BJ)": -0.21}}, "starts_relaxed": {"by the learned potential": 68, "by DFT": 6}, "in_ωB97X-D3(BJ)": {"parts": [{"part": "Mo", "count": 1, "Hirshfeld_charge_e": 0.55, "Hirshfeld_spin": 1.68}, {"part": "EtCp", "count": 1, "distances_Å": {"Mo–C": [2.295, 2.297, 2.303, 2.31, 2.321]}, "Hirshfeld_charge_e": 0.27, "Hirshfeld_spin": 0.16}, {"part": "EtCp", "count": 1, "distances_Å": {"Mo–C": [2.294, 2.306, 2.308, 2.311, 2.332]}, "Hirshfeld_charge_e": 0.26, "Hirshfeld_spin": 0.14}, {"part": "H", "count": 1, "distances_Å": {"Mo–H": 1.676}, "Hirshfeld_charge_e": -0.07, "Hirshfeld_spin": 0.02}], "angles_degrees": {"EtCp–Mo–EtCp": [156], "EtCp–Mo–H": [102]}, "zero_point_energy_eV": 7.969, "atoms_Å": "Mo 0.000 0.000 0.000; C -1.626 0.897 1.352; C -0.395 1.514 1.713; C -0.046 2.977 1.634; C -0.620 3.698 0.416; C 0.464 0.476 2.205; C -0.244 -0.760 2.168; C -1.533 -0.503 1.631; H -2.497 1.404 0.938; H -0.414 3.453 2.560; H 1.050 3.074 1.655; H -1.720 3.652 0.393; H -0.235 3.263 -0.520; H -0.338 4.761 0.430; H 1.471 0.626 2.592; H 0.142 -1.731 2.481; H -2.319 -1.241 1.469; C -0.390 0.610 -2.194; C 0.918 0.042 -2.143; C 2.202 0.698 -2.574; C 2.272 2.198 -2.298; C 0.762 -1.325 -1.729; C -0.619 -1.592 -1.548; C -1.335 -0.390 -1.824; H -0.630 1.635 -2.474; H 2.303 0.513 -3.658; H 3.043 0.177 -2.093; H 3.232 2.608 -2.643; H 2.184 2.405 -1.219; H 1.476 2.749 -2.822; H 1.579 -2.035 -1.592; H -1.056 -2.543 -1.240; H -2.416 -0.261 -1.776; H 1.617 0.417 0.144"}}, {"species": "Mo(EtCp)2H⁻", "spin": "singlet", "spins_relaxed": ["singlet", "triplet"], "starts_relaxed": {"by the learned potential": 42, "by DFT": 4}, "in_ωB97X-D3(BJ)": {"parts": [{"part": "Mo", "count": 1, "Hirshfeld_charge_e": 0.28}, {"part": "EtCp", "count": 2, "distances_Å": {"Mo–C": [2.22, 2.22, 2.288, 2.295, 2.302]}, "Hirshfeld_charge_e": -0.58}, {"part": "H", "count": 1, "distances_Å": {"Mo–H": 1.718}, "Hirshfeld_charge_e": -0.12}], "angles_degrees": {"EtCp–Mo–EtCp": [155], "EtCp–Mo–H": [102]}, "zero_point_energy_eV": 7.836, "atoms_Å": "Mo 0.000 0.000 0.000; C -1.815 0.894 1.069; C -0.825 0.606 2.062; C -0.265 1.627 3.022; C 1.081 1.250 3.638; C -0.554 -0.799 2.079; C -1.370 -1.392 1.055; C -2.149 -0.352 0.435; H -2.278 1.864 0.887; H -0.170 2.585 2.485; H -1.005 1.788 3.831; H 1.809 1.049 2.838; H 0.998 0.341 4.258; H 1.466 2.059 4.282; H 0.083 -1.329 2.785; H -1.412 -2.456 0.820; H -2.893 -0.485 -0.350; C 1.737 0.404 -1.430; C 1.776 -0.974 -1.050; C 2.946 -1.707 -0.452; C 2.545 -2.767 0.573; C 0.534 -1.539 -1.508; C -0.238 -0.506 -2.153; C 0.520 0.713 -2.116; H 2.526 1.122 -1.204; H 3.602 -0.963 0.033; H 3.551 -2.181 -1.253; H 3.428 -3.257 1.020; H 1.924 -3.553 0.110; H 1.942 -2.293 1.363; H 0.240 -2.584 -1.405; H -1.212 -0.634 -2.628; H 0.250 1.664 -2.573; H 1.010 1.215 0.674"}}], "notes_on_the_results": {"doubts": ["The methods disagree on the spin of Mo(EtCp)2H⁺: the singlet is lower in B2GP-PLYP-D3(BJ), by up to 0.21 eV. The relaxed Mo(EtCp)2H⁺ is taken as the triplet in every method.", "The quintet of Mo(EtCp)H lies too close to its triplet to be sure of its spin.", "The methods disagree on the spin of EtCp⁺: the singlet is lower in ωB97M-V, by up to 0.08 eV. The relaxed EtCp⁺ is taken as the triplet in every method."]}, "run_times": ["ωB97X-D3(BJ) relaxations of a neutral species, with its vibrations, and its single points in four functionals and with spin–orbit coupling, and its ions at that structure, its Hartree–Fock orbitals and its dipole in small fields, in PySCF, 2 runs (33 to 34 atoms): 5,657 to 5,772 s each on 16 vCPUs (AMD EPYC).", "search over the ions' shapes, conformers and spins, with the learned potential OrbMol-v2, 3 runs (16 to 34 atoms): 136 to 775 s each on 4 vCPUs (AMD EPYC).", "ωB97X-D3(BJ) relaxations of a cation, with its vibrations, and its single points in four functionals and with spin–orbit coupling, in PySCF, 2 runs (33 to 34 atoms): 6,595 to 6,850 s each on 16 vCPUs (AMD EPYC).", "ωB97X-D3(BJ) relaxations of an anion, with its vibrations, and its single points in four functionals and with spin–orbit coupling, in PySCF, 2 runs (33 to 34 atoms): 7,310 to 9,791 s each on 16 vCPUs (AMD EPYC).", "search over shapes, conformers and spins, with the learned potential OrbMol-v2 (18 atoms): 131 s on 4 vCPUs (AMD EPYC).", "ωB97X-D3(BJ) relaxations of a neutral species, with its vibrations, and its single points in four functionals and with spin–orbit coupling, in PySCF (18 atoms): 1,979 s on 8 vCPUs (AMD EPYC).", "ωB97X-D3(BJ) relaxations of a neutral species, with its vibrations, and its single points in four functionals and with spin–orbit coupling, and its ions at that structure, its Hartree–Fock orbitals and its dipole in small fields, in PySCF (16 atoms): 939 s on 8 vCPUs (AMD EPYC).", "ωB97X-D3(BJ) relaxations of a cation, with its vibrations, and its single points in four functionals and with spin–orbit coupling, in PySCF (16 atoms): 622 s on 8 vCPUs (AMD EPYC).", "ωB97X-D3(BJ) relaxations of an anion, with its vibrations, and its single points in four functionals and with spin–orbit coupling, in PySCF (16 atoms): 391 s on 8 vCPUs (Intel Xeon).", "ωB97X-D3(BJ) relaxations of a neutral species, with its vibrations, and its single points in four functionals and with spin–orbit coupling, and its ions at that structure, its Hartree–Fock orbitals and its dipole in small fields, in PySCF (1 atoms): 6 s on 4 vCPUs (AMD EPYC).", "ωB97X-D3(BJ) relaxations of a cation, with its vibrations, and its single points in four functionals and with spin–orbit coupling, in PySCF (1 atoms): 4 s on 4 vCPUs (AMD EPYC).", "ωB97X-D3(BJ) relaxations of an anion, with its vibrations, and its single points in four functionals and with spin–orbit coupling, in PySCF (1 atoms): 4 s on 4 vCPUs (AMD EPYC)."]}